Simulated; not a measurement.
{"subject": "Diffusion of one Cu adatom at a B step (with a triangular microfacet), with Mg in every second site of its edge, of Cu(111)", "series": ["Cu adatoms at a B step (with a triangular microfacet) of Cu(111), with a solute in its edge, in which the solute changes"], "substrate": "The cell has Cu₉₄Mg₂ and one adatom, in 10.07 × 11.81 Å at 90°, and is 24.2 Å high. It was cut from the fcc crystal (a = 3.561 Å in r²SCAN+rVV10), with close-packed rows along x, and its lowest 48 atoms are held. The slab is the vicinal (3 3 2) face, whose straight steps have no kinks and lie only five or six rows apart. The added element's arrangement is a chosen model, and wasn't compared with others, such as mixed, clustered or misfitted ones. The clean slab was relaxed in each semilocal method, also from one random shake, which found nothing lower by over 0.02 eV. No other reconstruction was tried, whatever the real face does.", "method": {"r²SCAN+rVV10": "Plane-wave PAW in the DFT code, with a cutoff of 450 eV (the middle of a smooth one), 3 × 3 k-points centred on Γ, Gaussian smearing of 0.15 eV extrapolated to zero, and a dipole correction. Sites and saddles were run without spin, unless a test of each found a lower magnetic state. Each site and saddle is converged to 0.03 eV/Å on DFT's own forces, and each saddle's DFT curvature along its path is negative or nearly zero, unless a doubt says otherwise. Forces had an SCF tolerance of 1e-6 eV an atom, which is looser than the default. Each energy had the default, and the program's search for lower electronic states.", "PBEsol": "Converged in the same way at its own lattice constant (+0.1%), with a cutoff of 420 eV. Its points began at r²SCAN+rVV10's, and it had no search of its own for other sites or paths.", "RPBE": "Converged in the same way at its own lattice constant (+3.2%), with a cutoff of 420 eV. Its points began at r²SCAN+rVV10's, and it had no search of its own for other sites or paths.", "search": "The learned potential PET-MAD-S v1.6.0 and then PET-OMAD-S v1.0.0, corrected to this case's 31 r²SCAN+rVV10 points, proposed the structures. From 25 unlike places it found 7 sites and traced 6 paths between sites, and 3 exchanges with one surface atom, of which DFT followed the lowest if it came within about 0.6 eV of the hops. Every energy here is DFT's, but which sites a saddle joins, and the stability of each point in other directions, rest on that corrected potential.", "left_out": "The energies have no zero-point or thermal part, and no spin–orbit coupling. The cell is neutral, and the surface has no defects but those named."}, "known_errors": ["Against 5 measured barriers along steps, r²SCAN+rVV10's median error is 35% (0.27 eV), and against 10 measured Ehrlich–Schwoebel barriers it is 0.15 eV (120% of their mean size), with 0.68 eV the worst. PBEsol's are 39% and 136%, and RPBE's 30% and 98%. Always guessing the median measured value would err by 18% and 0.05 eV (44%), so both miss our marks. It was noticed afterwards that one measured descent probably counts from a trap at the step's brink. Counted so, r²SCAN+rVV10's median error falls to 0.10 eV (85%), which still misses. Real steps have kinks, at which descent can be easier. On flat faces, mostly of metals, r²SCAN+rVV10's barriers have a median error of 26% against 87 measurements, which misses our mark of 20%.", "Against 26 measured adsorption energies of metal atoms, nearly all on metals, r²SCAN+rVV10's median error is 26% (0.53 eV; always guessing the measured median gives 15%), and it binds too strongly in 21. That misses our mark of 10%.", "A harder search from other starts, begun on another potential, was made for 7 random cases of this sort (1 slower one had not ended, and may do worse). It changed none of 27 barriers by over 0.03 eV, and 1 more had a value in only one of the searches. Rearranged structures are only met by chance, and it met one over 0.1 eV below the usual search's lowest in none of those cases.", "In 4 random cases at steps, one more layer with a finer k-mesh and more vacuum changed barriers by a mean of 0.02 eV (4% of their mean size) and at most 0.05 eV, and adsorption energies by a mean of 0.01 eV (1% or less of their mean size) and at most 0.01 eV. It changed one case's Ehrlich–Schwoebel barriers by more, from +0.09 to -0.06 eV by a hop, and from -0.07 to -0.16 by exchange. Wider terraces weren't tried. "], "meanings": "An adsorption energy is from the clean slab and the free atom, and is negative where the atom binds. The terrace's hop runs along the step, between the first and second rows behind the edge's own. A barrier for descending counts from the lowest site at the brink, or from the terrace's if the brink has none. An Ehrlich–Schwoebel barrier is the descent's saddle less that of the terrace's hop. In an exchange the adatom takes the place of an atom of the edge, and pushes it out to the step's foot. Exchange on the terrace and along the foot isn't covered, though on some (100) faces it is the terrace's easier move.", "doubts": ["Some of these results are doubtful; see the notes after them."], "energies_eV": {"barrier for hopping on the terrace": {"r²SCAN+rVV10": 0.071, "PBEsol": 0.08, "RPBE": 0.085}, "barrier for hopping along the step's foot": {"r²SCAN+rVV10": 0.44, "PBEsol": 0.452, "RPBE": 0.435}, "barrier for descending by a hop": {"r²SCAN+rVV10": 0.7, "PBEsol": 0.694, "RPBE": 0.487}, "Ehrlich–Schwoebel barrier, by a hop": {"r²SCAN+rVV10": 0.45, "PBEsol": 0.432, "RPBE": 0.23}, "barrier for descending by exchange": {"r²SCAN+rVV10": 0.178, "PBEsol": 0.167, "RPBE": 0.12}, "Ehrlich–Schwoebel barrier, by exchange": {"r²SCAN+rVV10": -0.071, "PBEsol": -0.095, "RPBE": -0.137}, "energy at the step's foot, from the terrace": {"r²SCAN+rVV10": -0.606, "PBEsol": -0.599, "RPBE": -0.464}, "adsorption energy at the step's foot": {"r²SCAN+rVV10": -3.762, "PBEsol": -3.709, "RPBE": -2.812}, "adsorption energy in the rearranged structure": {"r²SCAN+rVV10": -4.142}}, "agreement_between_methods": ["The barrier for hopping along the step's foot spans 0.017 eV among these 3 methods, or 4% of their mean size.", "The adsorption energy at the step's foot spans 0.950 eV among these 3 methods, or 28% of their mean size.", "Of descent by a hop and descent by exchange, descent by exchange is lower in r²SCAN+rVV10, PBEsol and RPBE.", "They agree on the sign of each energy that more than one of them gives."], "rates_per_second": {"about": "At 25, 100, 250 and 400 °C, for crossing one copy of that saddle from the site that its barrier counts from, by transition-state theory with no tunnelling or recrossing. Every method takes r²SCAN+rVV10's prefactors, which treat the adatom alone, on a held slab, as a quantum harmonic oscillator. The prefactors haven't been checked against measurements, and an error of 0.1 eV in a barrier changes a rate 49-fold at 25 °C and 5.6-fold at 400 °C.", "hopping on the terrace": {"prefactor": "2.0e12, 2.0e12, 2.0e12, 2.0e12 (from vibrations of 2.6, 2.9 and 5.8 THz at the site, and 3.6 and 5.8 THz across the saddle)", "note": "The barrier is under 3 kT from 25 °C in r²SCAN+rVV10, and from 100 °C in PBEsol and RPBE. The motion is then no longer by separate hops, and the rate is only a scale.", "r²SCAN+rVV10": "1.3e11, 2.2e11, 4.2e11, 5.9e11", "PBEsol": "9.0e10, 1.7e11, 3.4e11, 5.1e11", "RPBE": "7.4e10, 1.4e11, 3.1e11, 4.7e11", "fastest_over_slowest": "1.7, 1.5, 1.4, 1.3"}, "hopping along the step's foot": {"prefactor": "2.6e12, 2.6e12, 2.6e12, 2.6e12 (from vibrations of 2.4, 4.8 and 5.1 THz at the site, and 4.2 and 5.4 THz across the saddle)", "r²SCAN+rVV10": "9.6e4, 3.0e6, 1.5e8, 1.3e9", "PBEsol": "6.0e4, 2.1e6, 1.2e8, 1.1e9", "RPBE": "1.2e5, 3.5e6, 1.7e8, 1.4e9", "fastest_over_slowest": "1.9, 1.7, 1.5, 1.3"}, "descending by a hop": {"prefactor": "7.4e12, 7.3e12, 7.3e12, 7.3e12 (from vibrations of 2.4, 3.0 and 5.9 THz at the site, and 1.0 and 5.7 THz across the saddle)", "r²SCAN+rVV10": "1.1e1, 2.6e3, 1.3e6, 4.2e7", "PBEsol": "1.4e1, 3.1e3, 1.5e6, 4.6e7", "RPBE": "4.3e4, 1.9e6, 1.5e8, 1.6e9", "fastest_over_slowest": "4.0e3, 7.5e2, 1.1e2, 39"}, "descending by exchange": {"prefactor": "2.0e12, 2.0e12, 2.0e12, 2.0e12 (assumed to be that for hopping on the terrace, so these rates may be tenfold off or more)", "note": "The barrier is under 3 kT from 250 °C in RPBE, and from 400 °C in PBEsol. The motion is then no longer by separate hops, and the rate is only a scale.", "r²SCAN+rVV10": "2.0e9, 8.0e9, 3.9e10, 9.4e10", "PBEsol": "3.0e9, 1.1e10, 5.0e10, 1.1e11", "RPBE": "1.9e10, 4.8e10, 1.4e11, 2.6e11", "fastest_over_slowest": "9.6, 6.1, 3.6, 2.7"}}, "sites_and_saddles_in_r²SCAN+rVV10": {"terrace site": {"nearest_neighbours_A": "2 Cu at 2.34, 1 Cu at 2.37", "distance_beyond_the_edge's_row_A": -2.74, "height_over_the_edge's_row_A": 1.95, "most_displaced_atom_of_the_slab": "Mg, by 0.11 Å", "adatom's_Bader_charge_e": -0.02, "adatom's_Hirshfeld_moment_muB": 0.0, "change_in_the_work_function_eV": -0.23, "atoms_around_the_adatom_A": "Cu 0.00 0.00 0.00; Cu -1.30 0.97 -1.68; Cu 1.30 0.97 -1.68; Cu 0.00 -1.19 -2.05; Mg 0.00 3.21 -0.96; Cu -2.51 -1.18 -2.03; Cu 2.52 -1.18 -2.03; Cu 0.00 2.10 -3.53; Cu -1.25 -0.08 -3.93; Cu 1.26 -0.08 -3.93"}, "saddle on the terrace": {"energy_over_the_terrace_site_eV": 0.071, "nearest_neighbours_A": "1 Cu at 2.29, 1 Cu at 2.30, 1 Cu at 2.65", "distance_beyond_the_edge's_row_A": -3.19, "height_over_the_edge's_row_A": 1.92, "most_displaced_atom_of_the_slab": "Cu, by 0.12 Å", "adatom's_Bader_charge_e": 0.02, "adatom's_Hirshfeld_moment_muB": 0.0, "change_in_the_work_function_eV": -0.24, "adatom's_rough_share_of_the_motion_along_the_path": 0.97, "atoms_around_the_adatom_A": "Cu 0.00 0.00 0.00; Cu -0.61 1.48 -1.63; Cu 0.75 -0.79 -2.02; Cu -1.76 -0.72 -1.85; Cu 1.91 1.34 -1.48; Cu -3.09 1.40 -1.55; Cu -0.54 -2.88 -2.30; Cu 0.71 3.50 -1.33; Cu 3.24 -0.74 -1.94; Cu -0.55 0.36 -3.84"}, "site at the brink": {"energy_over_the_terrace_site_eV": -0.178, "nearest_neighbours_A": "1 Cu at 2.29, 2 Cu at 2.39", "distance_beyond_the_edge's_row_A": -1.12, "height_over_the_edge's_row_A": 1.91, "most_displaced_atom_of_the_slab": "Cu, by 0.09 Å", "adatom's_Bader_charge_e": -0.14, "adatom's_Hirshfeld_moment_muB": 0.0, "change_in_the_work_function_eV": -0.19, "atoms_around_the_adatom_A": "Cu 0.00 0.00 0.00; Cu 0.00 1.51 -1.72; Cu -1.27 -0.67 -1.91; Cu 1.27 -0.67 -1.91; Mg 2.49 1.66 -1.19; Mg -2.49 1.66 -1.19; Cu 0.00 -2.79 -2.28; Cu 0.00 0.47 -3.86"}, "saddle of the descent by a hop": {"energy_over_the_terrace_site_eV": 0.522, "nearest_neighbours_A": "1 Cu at 2.23", "distance_beyond_the_edge's_row_A": 1.1, "height_over_the_edge's_row_A": 1.86, "most_displaced_atom_of_the_slab": "Mg, by 0.12 Å", "adatom's_Bader_charge_e": -0.4, "adatom's_Hirshfeld_moment_muB": 0.0, "change_in_the_work_function_eV": -0.11, "adatom's_rough_share_of_the_motion_along_the_path": 0.99, "atoms_around_the_adatom_A": "Cu 0.00 0.00 0.00; Cu 0.01 -0.78 -2.09; Mg -2.44 -0.41 -1.49; Mg 2.46 -0.41 -1.49; Cu -1.26 -2.87 -2.27; Cu 1.27 -2.87 -2.27; Cu -1.25 0.47 -3.76; Cu 1.27 0.47 -3.76"}, "saddle of the descent by exchange": {"energy_over_the_terrace_site_eV": 0.0, "nearest_neighbours_A": "1 Cu at 2.29, 2 Cu at 2.38", "distance_beyond_the_edge's_row_A": -0.77, "height_over_the_edge's_row_A": 1.65, "most_displaced_atom_of_the_slab": "Cu, by 0.75 Å", "adatom's_Bader_charge_e": -0.32, "adatom's_Hirshfeld_moment_muB": 0.0, "change_in_the_work_function_eV": -0.03, "adatom's_rough_share_of_the_motion_along_the_path": 0.21, "atoms_around_the_adatom_A": "Cu 0.00 0.00 0.00; Cu 0.00 1.79 -1.42; Cu 1.26 -1.07 -1.72; Cu -1.26 -1.07 -1.72; Mg 2.46 1.23 -1.00; Mg -2.47 1.24 -1.01; Cu 0.00 0.13 -3.56; Cu 0.00 -3.19 -2.10"}, "site at the step's foot": {"energy_over_the_terrace_site_eV": -0.606, "nearest_neighbours_A": "1 Cu at 2.33, 1 Cu at 2.38, 1 Cu at 2.39, 1 Cu at 2.60, 1 Mg at 2.66", "distance_beyond_the_edge's_row_A": 2.24, "height_over_the_edge's_row_A": -0.01, "most_displaced_atom_of_the_slab": "Cu, by 0.14 Å", "adatom's_Bader_charge_e": -0.24, "adatom's_Hirshfeld_moment_muB": 0.0, "change_in_the_work_function_eV": 0.0, "atoms_around_the_adatom_A": "Cu 0.00 0.00 0.00; Cu -0.84 1.21 -1.80; Cu -0.75 -2.24 -0.32; Cu 0.48 -1.01 -2.12; Cu 1.69 1.11 -1.63; Mg 1.77 -1.99 0.14; Cu -2.03 -0.96 -2.05; Cu 0.46 3.25 -1.33; Cu 3.00 -0.99 -2.08; Mg -3.26 -1.92 0.09; Cu -3.32 1.14 -1.70; Cu -0.79 0.05 -4.01; Cu -2.07 3.28 -1.36; Cu -0.79 -3.19 -2.52"}, "saddle along the step's foot": {"energy_over_the_terrace_site_eV": -0.167, "nearest_neighbours_A": "1 Cu at 2.34, 1 Cu at 2.39, 1 Cu at 2.53, 1 Mg at 2.53, 1 Cu at 2.56", "distance_beyond_the_edge's_row_A": 1.74, "height_over_the_edge's_row_A": -0.02, "most_displaced_atom_of_the_slab": "Mg, by 1.20 Å, with its neighbours 1 Cu at 2.53, 1 Cu at 2.56, 1 Cu at 2.58, 1 Cu at 2.69, 1 Cu at 2.70 Å", "adatom's_Bader_charge_e": -0.3, "adatom's_Hirshfeld_moment_muB": 0.0, "change_in_the_work_function_eV": -0.19, "adatom's_rough_share_of_the_motion_along_the_path": 0.67, "atoms_around_the_adatom_A": "Cu 0.00 0.00 0.00; Cu -0.89 -0.50 -2.10; Cu 0.39 1.68 -1.65; Cu -1.90 -1.66 -0.21; Mg 0.41 -2.28 1.03; Cu 1.59 -0.48 -1.95; Cu -2.11 1.59 -1.56; Cu 2.74 -1.70 -0.20; Cu 0.38 -2.67 -2.35; Cu 2.90 1.62 -1.59; Cu -3.38 -0.52 -1.97; Cu 0.38 0.54 -3.92; Cu -0.88 -3.87 -0.53; Cu -0.88 3.75 -1.25; Cu -2.13 -2.69 -2.41"}, "rearranged structure": {"energy_over_the_terrace_site_eV": -0.986, "nearest_neighbours_A": "2 Cu at 2.43, 1 Cu at 2.46, 3 Cu at 2.49, 1 Cu at 2.50, 1 Mg at 2.73", "distance_beyond_the_edge's_row_A": 0.03, "height_over_the_edge's_row_A": 0.09, "most_displaced_atom_of_the_slab": "Mg, by 2.46 Å, with its neighbours 1 Cu at 2.57, 2 Cu at 2.63, 1 Cu at 2.64, 1 Cu at 2.73 Å", "adatom's_Bader_charge_e": -0.26, "adatom's_Hirshfeld_moment_muB": 0.0, "change_in_the_work_function_eV": -0.13, "atoms_around_the_adatom_A": "Cu 0.00 0.00 0.00; Cu 0.01 -0.99 -2.22; Cu -2.43 -0.03 -0.01; Cu 2.46 0.00 -0.04; Cu 1.26 -2.12 -0.33; Cu -1.24 -2.14 -0.33; Cu 1.26 1.22 -1.77; Cu -1.24 1.19 -1.82; Mg -1.35 2.30 0.56; Cu -2.50 -0.99 -2.23; Cu 2.53 -0.98 -2.22; Cu 0.02 3.35 -1.45"}}, "clean_surface": {"work_function_eV": {"r²SCAN+rVV10": 4.37, "PBEsol": 4.36, "RPBE": 4.13}}, "free_atom": {"moment_muB": {"r²SCAN+rVV10": 1.0, "PBEsol": 1.0, "RPBE": 1.0}}, "notes_on_the_results": {"doubts": ["The search met a structure in which the atom has gone beneath the surface, or displaced or reacted with its atoms, and which is 0.38 eV lower in r²SCAN+rVV10. So any barriers are those of a metastable adatom, and the barrier to that structure, which wasn't calculated, may be lower."]}, "run_times": ["r²SCAN+rVV10 relaxation of a bulk metal in the DFT code (1 atoms): 8 s on 8 vCPUs (AMD EPYC).", "r²SCAN+rVV10 relaxation of a clean slab (96 atoms): 910 s on 16 vCPUs (AMD EPYC).", "search for sites and paths on the learned potential PET-MAD-S v1.6.0 (97 atoms): 1,244 s on 8 vCPUs (AMD EPYC).", "r²SCAN+rVV10 single points that steer the search in the DFT code, 5 runs (97 atoms): 83 to 470 s each on 16 vCPUs (AMD EPYC, Intel Xeon).", "search for sites and paths on the learned potential PET-OMAD-S v1.0.0, corrected to the DFT points so far, 4 runs (97 atoms): 206 to 624 s each on 8 vCPUs (AMD EPYC, Intel Xeon).", "r²SCAN+rVV10 points that settle a minimum, and its search for lower states, in the DFT code, 4 runs (97 atoms): 614 to 1,008 s each on 16 vCPUs (AMD EPYC, Intel Xeon).", "r²SCAN+rVV10 points that settle a saddle, and its search for lower states, in the DFT code, 5 runs (97 atoms): 910 to 2,422 s each on 16 vCPUs (AMD EPYC, Intel Xeon).", "r²SCAN+rVV10 single point of a clean slab, with the search for lower states, in the DFT code (96 atoms): 1,222 s on 16 vCPUs (AMD EPYC).", "r²SCAN+rVV10 states of a free atom in the DFT code (1 atoms): 31 s on 8 vCPUs (AMD EPYC).", "r²SCAN+rVV10 single points for the adatom's vibrations in the DFT code, 6 runs (97 atoms): 272 to 596 s each on 16 vCPUs (AMD EPYC, Intel Xeon).", "PBEsol relaxation of a bulk metal in the DFT code (1 atoms): 7 s on 8 vCPUs (AMD EPYC).", "PBEsol relaxation of a clean slab, 2 runs (96 atoms): 77 to 380 s each on 16 vCPUs (AMD EPYC, Intel Xeon).", "PBEsol single point of a clean slab, with the search for lower states, in the DFT code (96 atoms): 496 s on 16 vCPUs (Intel Xeon).", "PBEsol states of a free atom in the DFT code (1 atoms): 11 s on 8 vCPUs (AMD EPYC).", "PBEsol points that settle a minimum, and its search for lower states, in the DFT code, 3 runs (97 atoms): 304 to 963 s each on 16 vCPUs (AMD EPYC, Intel Xeon).", "PBEsol points that settle a saddle, and its search for lower states, in the DFT code, 5 runs (97 atoms): 429 to 882 s each on 16 vCPUs (AMD EPYC, Intel Xeon).", "RPBE relaxation of a bulk metal in the DFT code (1 atoms): 6 s on 8 vCPUs (AMD EPYC).", "RPBE relaxation of a clean slab, 2 runs (96 atoms): 41 to 373 s each on 16 vCPUs (AMD EPYC).", "RPBE single point of a clean slab, with the search for lower states, in the DFT code (96 atoms): 820 s on 16 vCPUs (AMD EPYC).", "RPBE states of a free atom in the DFT code (1 atoms): 11 s on 8 vCPUs (AMD EPYC).", "RPBE points that settle a minimum, and its search for lower states, in the DFT code, 3 runs (97 atoms): 404 to 624 s each on 16 vCPUs (AMD EPYC).", "RPBE points that settle a saddle, and its search for lower states, in the DFT code, 5 runs (97 atoms): 384 to 663 s each on 16 vCPUs (AMD EPYC, Intel Xeon)."]}